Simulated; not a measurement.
{"formula": "Zn2Mn3O8", "space_group": "P6_3mc", "property": "magnetic ordering temperature, exchange couplings and magnons", "method": {"name": "r²SCAN+U (U = 1.7 eV on Mn) fit to collinear orders' energies, with a classical Monte Carlo", "program": "The DFT code and UppASD 6.0.2", "known_error": "On oxides and fluorides with a U it was mostly too low, and came within a quarter of the measured ordering temperature for 7 of 9 in our first test but only 1 of 11 in a second, where it gave 0.1 to 2 times the measured one, and it was far too high for a ferromagnetic iodide."}, "notes": ["The couplings are from the energies of collinear orders, with the relaxed crystal held. 12 runs were made, in cells of up to 52 atoms. The k-meshes have 24 to 48 points.", "The Curie–Weiss temperature is much rougher than an ordering temperature, and can have the wrong sign where couplings compete.", "A coupling's neighbours are the number of such pairs that an atom of its first site has, on average.", "With the same couplings, quantum spins S would have mean-field and Curie–Weiss temperatures (S + 1)/S times as large as these classical ones.", "With a U the couplings and magnons may still be too strong. Classical spins order too low, which can hide that in the temperature.", "The remaining notes are on the crystal's structure and ground state.", "In our tests on oxides, the gap in r²SCAN with a U missed measured ones by 0.5 eV on average, and was about as often too wide as too narrow.", "r²SCAN+U can choose the wrong magnetic order, or give one to a crystal that really has none."], "caution": "The crystal's structure or ground state is in some doubt; see the notes after the results.", "values": {"curie_temperature_K": 47, "mean_field_temperature_K": 111, "curie_weiss_temperature_K": 111, "model_keeps_the_order": true, "magnon_bandwidth_meV": 34, "spin_wave_stiffness_meV_Å2": 14, "exchange_stiffness_pJ_per_m": 0.38, "mean_spins_with_what_they_induce_μB": {"Mn": 3.0}, "chief_couplings": [{"pair": "Mn–Mn", "distance_Å": 2.83, "neighbours": 2, "J_meV": 8.5}, {"pair": "Mn–Mn", "distance_Å": 2.93, "neighbours": 2, "J_meV": 7.8}, {"pair": "Mn–Mn", "distance_Å": 4.9, "neighbours": 4, "J_meV": 0.36}, {"pair": "Mn–Mn", "distance_Å": 4.99, "neighbours": 4, "J_meV": -0.09}, {"pair": "Mn–Mn", "distance_Å": 5.65, "neighbours": 2, "J_meV": 0.16}, {"pair": "Mn–Mn", "distance_Å": 5.71, "neighbours": 4, "J_meV": 0.12}, {"pair": "Mn–Mn", "distance_Å": 5.76, "neighbours": 2, "J_meV": -3.0}]}, "structure": {"cell": {"a": 5.756, "c": 9.234}, "sites": [["Zn", "2b", "1/3", "2/3", 0], ["Zn", "2b", "1/3", "2/3", 0.3861], ["Mn", "6c", 0.1636, 0.8364, 0.6742], ["O", "2a", 0, 0, 0.0688], ["O", "2b", "1/3", "2/3", 0.7821], ["O", "6c", 0.158, 0.842, 0.2768], ["O", "6c", 0.482, 0.518, 0.5561]], "relaxed_in": "r²SCAN+U (U = 1.7 eV on Mn)", "starting_structure": "a calculated one from the Materials Project"}, "ground_state": {"method": "r²SCAN+U", "program": "dft", "energy_above_hull_meV_per_atom": 14, "magnetic_order": "ferromagnetic"}, "notes_on_the_results": {"notes": ["They are fitted to E = −Σ J e·e over pairs of unit vectors, so a positive J favours parallel spins. There are 7 couplings, out to 5.8 Å, which take in those of longer bonds. The fit has no separate term for one bond within that reach, at 5.76 Å, so its coupling is either missing or taken in by others. The fit misses the energies by 0.03 meV per spin, where those energies span 23 meV per spin.", "All of one atom's couplings add up to: Mn +28.7 meV.", "In the model this order is stable against every small turn, so no spiral, canting or other order lies lower.", "The magnons are from linear spin-wave theory without anisotropy. Their stiffness is the geometric mean of three principal values that run from 13 to 16 meV Å².", "The remaining notes are on the crystal's structure and ground state.", "The crystal lies 14 meV per atom above another structure of this formula, one built by analogy with a form of Co₂Mn₃O₈, in space group Pmn2_1."]}, "run_times": {"this_property": ["r²SCAN+U single point, 9 runs (spin-polarised): from 15 s (26 atoms, 48 k-points) to 25 s (52 atoms, 24 k-points) on 16 vCPUs (AMD EPYC), summing to 2.8 min.", "r²SCAN+U single point, 3 runs (26 atoms, 48 k-points, spin-polarised): 26 to 41 s each on 4 vCPUs (AMD EPYC), summing to 96 s.", "UppASD, classical Heisenberg Monte Carlo temperature scan with the model's ground state and spin waves (6 spins and 60 couplings per cell, supercells of some thousands of spins): 12 s on 16 vCPUs (Intel Xeon).", "Together these used 55 vCPU-minutes."]}}